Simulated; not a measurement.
{"formula": "CaGa2SnO6", "space_group": "R3", "property": "band gap", "method": {"name": "HSE06, without phonons or spin–orbit coupling, but for the values that name the coupling", "program": "dft", "known_error": "In our tests on 31 oxides and halides of Zn, Cd, Ga, In, Ge, Sn or Sb, HSE06's gap was nearly always narrower than the measured one, by 0.55 eV on average."}, "notes": ["HSE06's band edges were sought on its k-mesh, at points where the ground state's bands lie at or near their edges, and where its own levels pointed to a narrower gap. So a place that symmetry doesn't fix is usually taken from those bands, and is only rough.", "The change that spin–orbit coupling makes to the gap is from HSE06 made self-consistent with it.", "Coordinates of k are in the reciprocal axes of the conventional cell."], "structure": {"cell": {"a": 5.278, "c": 13.888}, "sites": [["Ca", "3a", 0, 0, 0], ["Ga", "3a", 0, 0, 0.2254], ["Ga", "3a", 0, 0, 0.7276], ["Sn", "3a", 0, 0, 0.5177], ["O", "9b", 0.0327, 0.3407, 0.7949], ["O", "9b", 0.0862, 0.732, 0.2895]], "relaxed_in": "r²SCAN", "starting_structure": "a calculated one from the Alexandria database"}, "values": {"band_gap_eV": 3.89, "gap_type": "indirect", "valence_top_at": "near k = (0.37, −0.33, 0.48)", "conduction_bottom_at": "Γ", "least_direct_gap_eV": 4.08, "least_direct_gap_at": "Γ", "band_gap_with_spin_orbit_eV": 3.88, "least_direct_gap_with_spin_orbit_eV": 4.07}, "ground_state": {"method": "r²SCAN", "program": "dft", "energy_above_hull_meV_per_atom": 79, "band_gap_eV": 2.84, "band_gap_with_spin_orbit_eV": 2.83, "magnetic_order": "none"}, "run_times": {"this_property": ["HSE06 single point with band energies, 2 runs (10 atoms): 10 s (50 k-points, bands at 1 k-point) and 18 s (98 k-points, bands at 3 k-points) on 16 vCPUs (AMD EPYC).", "HSE06+SOC single point with band energies (10 atoms, 50 k-points, bands at 1 k-point): 53 s on 16 vCPUs (AMD EPYC).", "Together these used 22 vCPU-minutes."]}}